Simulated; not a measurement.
{"formula": "RbTlPdBr4", "space_group": "Pmmm", "property": "refractive index and optical absorption", "method": {"name": "r²SCAN+rVV10 by independent particles, moved to HSE06's gap, without excitons, local fields, phonons or spin–orbit coupling", "program": "dft", "known_error": "In our tests on 54 crystals with direct gaps over 1.2 eV, it missed the refractive index measured below the gap by 3% on average, while Abbe numbers were about a quarter too high, and absorption near the edge was often only half the measured."}, "notes": ["If p, d or f levels of Tl form a band edge, spin–orbit coupling mixes them, which can brighten a weak or forbidden transition, though not one that parity forbids, and can shrink the spread between polarisations.", "The onsets share the error of HSE06's gap. In our tests on nine compounds of Pd, Pt or Ir without moments, none an oxide, fluoride or chloride, HSE06 missed the measured gap by 0.3 eV on average, either way.", "In our tests on five halides of Tl or Pb, HSE06's gap with the coupling was 0.4 to 1.0 eV narrower than the measured one.", "Coordinates of k are in the reciprocal axes of the conventional cell.", "The remaining notes are on the crystal's structure and ground state.", "In our tests on compounds of Rh, Ir, Pd, Pt or Au with oxygen or a halogen, the gap in r²SCAN+rVV10 was typically 30 to 50% narrower than HSE06's, which may itself be too wide."], "values": {"refractive_index_at_long_wavelengths": 1.96, "electronic_permittivity": 3.85, "refractive_index_at_589_nm": 2.05, "refractive_index_at_589_nm_by_polarisation": {"along a": 1.85, "along b": 2.16, "along c": 2.12}, "birefringence_at_long_wavelengths": 0.243, "birefringence_at_589_nm": 0.312, "abbe_number": null, "onset_of_direct_absorption_at_1_per_μm_eV": 3.24, "onset_above_band_gap_eV": 1.09, "onset_of_direct_absorption_at_10_per_μm_eV": 3.57, "direct_absorption_at_589_nm_per_μm": 0, "efficiency_of_an_ideal_solar_cell_0.5_μm_thick_by_direct_absorption_percent": 3.4}, "structure": {"cell": {"a": 4.358, "b": 7.386, "c": 7.533}, "sites": [["Rb", "1a", 0, 0, 0], ["Tl", "1g", 0, 0.5, 0.5], ["Pd", "1d", 0.5, 0, 0.5], ["Br", "4v", 0.5, 0.236, 0.2704]], "relaxed_in": "r²SCAN+rVV10", "starting_structure": "a calculated one from the Open Quantum Materials Database"}, "ground_state": {"method": "r²SCAN+rVV10", "program": "dft", "energy_above_hull_meV_per_atom": 15, "magnetic_order": "none"}, "notes_on_the_results": {"notes": ["Every transition is moved up by 0.90 eV, which makes the least direct gap 2.20 eV, as in HSE06. The band gap in HSE06 is 2.15 eV, and without phonons nothing is absorbed between the two.", "The transition across r²SCAN+rVV10's least direct gap, at a point near k = (0.17, 0.5, 0.5), is forbidden or nearly so: its Kane energy 2|p|²/m is under 0.01 eV. The first transition at that point whose mean Kane energy is 1 eV or more lies 2.34 eV higher.", "Direct absorption that is under 1 per μm, but can still matter in a thick piece, begins at the least direct gap of 2.20 eV.", "Some polarisation reaches 1 per μm at 3.09 eV, and at 5.17 eV all of them do, a spread of 2.09 eV. By axis, it is first reached at 5.17 eV along a, 3.43 eV along b and 3.09 eV along c.", "Up to 9 eV, the mean ε₂, smoothed by 0.1 eV, has peaks of 2.5 at 3.9 eV, 3.2 at 5.0 eV and 4.8 at 6.8 eV.", "The mean index rises by 0.0784 from 656 to 486 nm, for an Abbe number of 13.4, which doesn't count, since the crystal absorbs at or near those wavelengths.", "Sunlight (AM1.5G) offers 11.6 mA/cm² above the band gap of 2.15 eV, of which a film 500 nm thick on a mirror, with no reflection at its front, absorbs 2.1 by direct transitions. With only the radiative loss of a perfect absorber with that gap, a film's efficiency would be 3.4%."]}, "run_times": {"this_property": ["HSE06 single point with band energies (7 atoms, 72 k-points, bands at 6 k-points): 19 s on 16 vCPUs (Intel Xeon).", "r²SCAN+rVV10 single point with independent-particle optics (7 atoms, 72 k-points, 36-point k-mesh for the optics, 81 bands, k·p interpolation between the k-points): 53 s on 4 vCPUs (Intel Xeon).", "r²SCAN+rVV10 single point with independent-particle optics (7 atoms, 72 k-points, 1 k-point for the optics, 18 empty bands): 27 s on 4 vCPUs (Intel Xeon).", "Together these used 10 vCPU-minutes."]}}